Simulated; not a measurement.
{"formula": "Li4MnSi2O7", "space_group": "Cc", "property": "relaxed structure and formation energy", "method": {"name": "r²SCAN+U (U = 1.7 eV on Mn)", "program": "dft", "known_error": "On oxides and halides with a U in our tests, it missed measured formation enthalpies by 0.03 eV per atom and volumes by 1% on average. Its competing phases and elements may have used any of our builds. Put on one zero, their energies agreed within 0.13 meV per atom in nine of ten, but about one magnetic run in fifty ended in another state."}, "notes": ["A learned potential took the relaxation's first steps, and DFT finished it. No distortion of lower symmetry was looked for, except any that an order of spins or orbitals brings, so the crystal may be unstable against one.", "The hull is built from a list of measured and predicted phases of these elements, in the same method. Most of those were relaxed by a learned potential and then loosely by DFT, which in a few left the potential's cell as it was.", "The energies of the metals with a U, and of O₂, F₂ and Cl₂, each have a shift that is fitted to measured formation enthalpies.", "A label such as Li1 counts that element's sites, in the structure's order.", "The formation energy is relative to bcc Li, Mn's fitted energy, diamond Si and O₂'s fitted energy.", "The relaxed crystal is itself among the listed phases, one from the Materials Project.", "In our tests on oxides of divalent Mn or Ni, the gap in r²SCAN with a U was mostly too narrow, by up to 1.8 eV.", "r²SCAN+U can choose the wrong magnetic order, or give one to a crystal that really has none."], "caution": "Some of these results are doubtful; see the notes after them.", "values": {"formation_energy_eV_per_atom": -2.694, "energy_above_hull_meV_per_atom": 13, "band_gap_eV": 4.03, "gap_is_direct": false, "least_direct_gap_eV": 4.12, "density_g_per_cm3": 2.9, "volume_Å3_per_atom": 10.27, "magnetic_order": "ferromagnetic", "kind_of_order_is_decided_in_this_method": false, "net_moment_μB_per_formula_unit": 5.0, "dimensions_of_bonding": 3, "is_polar": true, "nearest_neighbours_Å": {"Si–O": 1.61, "Li–O": 1.89, "Mn–O": 2.03}, "neighbours": {"Li1 and Li4": "4 O at 1.90 to 2.14 Å [LiO₄ tetrahedron, uneven bonds, angles 99 to 120°; more O from 2.78 Å]", "Li2": "4 O at 1.89 to 2.01 Å [LiO₄ tetrahedron, angles 102 to 118°]", "Li3": "5 O (4 at 1.91 to 2.18 and 1 at 2.71 Å) [distorted LiO₅ trigonal bipyramid]", "Mn": "4 O (2 at 2.03, 1 at 2.05 and 1 at 2.06 Å) [MnO₄ tetrahedron, angles 103 to 115°]", "Si1 and Si2": "4 O at 1.61 to 1.71 Å [SiO₄ tetrahedron, angles 106 to 113°]", "O1": "1 Si at 1.64 Å, 3 Li (1 at 1.98, 1 at 2.01 and 1 at 2.71 Å) and 1 Mn at 2.06 Å", "O2 and O3": "1 Si at 1.61 Å and 3 Li at 1.89 to 1.98 Å", "O4": "2 Si at 1.69 and 1.71 Å (118° apart) and 2 Li at 2.14 and 2.18 Å", "O5, O6 and O7": "1 Si at 1.62 to 1.63 Å, 2 Li at 1.94 to 2.03 Å and 1 Mn at 2.03 to 2.05 Å"}, "shortest_distances_of_other_pairs_Å": {"Li–Li": 2.78, "Si–Si": 2.92, "Li–Si": 2.96, "Mn–Si": 3.02, "Li–Mn": 3.02}, "lowest_mixture_of_other_formulas": [{"formula": "Li2MnSiO4", "space_group": "Pmn2_1", "share_of_atoms": 0.571, "formation_energy_eV_per_atom": -2.633}, {"formula": "Li2SiO3", "space_group": "Cmc2_1", "share_of_atoms": 0.429, "formation_energy_eV_per_atom": -2.808, "structure_is_from": "the Materials Project"}], "energy_above_that_mixture_meV_per_atom": 13}, "structure": {"cell": {"a": 13.293, "b": 5.417, "c": 8.017, "beta": 95.31}, "sites": [["Li", "4a", 0, 0.1466, 0], ["Li", "4a", 0.0698, 0.3232, 0.3526], ["Li", "4a", 0.198, 0.3414, 0.0701], ["Li", "4a", 0.2711, 0.1896, 0.4238], ["Mn", "4a", 0.4255, 0.1589, 0.1469], ["Si", "4a", 0.1417, 0.17, 0.7103], ["Si", "4a", 0.3503, 0.3365, 0.775], ["O", "4a", 0.0551, 0.3122, 0.8073], ["O", "4a", 0.1135, 0.1156, 0.1764], ["O", "4a", 0.1651, 0.3159, 0.5435], ["O", "4a", 0.2504, 0.1857, 0.8427], ["O", "4a", 0.3183, 0.3777, 0.2403], ["O", "4a", 0.3831, 0.1986, 0.6075], ["O", "4a", 0.4424, 0.316, 0.9219]], "relaxed_in": "r²SCAN+U (U = 1.7 eV on Mn)", "before_relaxation": {"source": "a calculated one from the Materials Project", "space_group": "Cc", "cell": {"a": 13.489, "b": 5.49, "c": 8.162, "beta": 95.37}, "sites": [["Li", "4a", 0, 0.1453, 0], ["Li", "4a", 0.0697, 0.3226, 0.3526], ["Li", "4a", 0.1982, 0.3414, 0.0714], ["Li", "4a", 0.2716, 0.1902, 0.4257], ["Mn", "4a", 0.4257, 0.1614, 0.1477], ["Si", "4a", 0.1417, 0.17, 0.7102], ["Si", "4a", 0.3502, 0.3345, 0.7756], ["O", "4a", 0.0555, 0.3114, 0.8068], ["O", "4a", 0.1135, 0.1147, 0.1768], ["O", "4a", 0.1648, 0.3157, 0.5446], ["O", "4a", 0.2501, 0.1856, 0.842], ["O", "4a", 0.319, 0.3799, 0.2416], ["O", "4a", 0.3832, 0.1966, 0.6097], ["O", "4a", 0.4414, 0.3133, 0.9224]]}}, "notes_on_the_results": {"notes": ["Another state ties with parallel spins, which are shown by convention.", "The lowest orders that were compared lie within 1 meV per magnetic atom of each other, so in this method the crystal would order only below about 10 K, if at all, unless other pairs of spins couple more strongly.", "Through its 4 to 5 O, each Li shares edges with 0 to 2 Li and 0 to 1 Si, and corners with 4 to 5 Li (Li–O–Li 94 to 110°), 2 to 3 Mn and 4 to 5 Si. Through its 4 O, Mn shares corners with 9 Li and 4 Si. Through its 4 O, Si1 shares an edge with 1 Li, and corners with 9 Li, 1 Mn and 1 Si (Si–O–Si 118°). Through its 4 O, Si2 shares corners with 8 Li, 3 Mn and 1 Si (Si–O–Si 118°).", "Another structure of this formula, one from the Materials Project in space group C2, lies 11 meV per atom above the crystal.", "The magnetic order is undecided, since the lowest states are too close to rank with confidence.", "The gap depends on the order: in r²SCAN+U and on the same k-points, another state, with opposed spins and no net moment, has a gap that is 0.27 eV wider.", "Occupations of the d shells' natural orbitals, out of 1 for each spin, with U = 1.7 eV on Mn: Mn, majority 1.00 × 2, 0.99 × 3 and minority 0.08, 0.07 × 2, 0.04, 0.03.", "The band gap is indirect, from the zone-boundary point k = (1, 0, 0) to Γ. Both edges of the gap belong to the majority spin. The least direct gap within one spin lies at Γ. Here k is in the reciprocal axes of the conventional cell."]}, "run_times": {"relaxation_and_ground_state": ["The learned potential PET-OMat, first guess at the structure, which DFT may not use (28 atoms): 11 s on 4 vCPUs (AMD EPYC).", "r²SCAN+U single point, 12 runs (spin-polarised): from 11 s (28 atoms, 24 k-points, light settings) to 2.9 min (56 atoms, 96 k-points) on 16 vCPUs (Intel Xeon), summing to 7.3 min.", "r²SCAN+U single point (28 atoms, 24 k-points, spin-polarised, light settings): 27 s on 4 vCPUs (Intel Xeon).", "r²SCAN+U relaxation (28 atoms, 36 k-points, spin-polarised, 5 steps): 31 s on 16 vCPUs (Intel Xeon).", "r²SCAN+U single point with band energies, 3 runs (28 atoms, 192 k-points, spin-polarised): from 27 s (bands at 17 k-points) to 83 s (bands at 87 k-points) on 16 vCPUs, summing to 2.5 min.", "Together these used 2.8 vCPU-hours."]}}